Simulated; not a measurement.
{"formula": "CsPmCdSe3", "space_group": "Cmcm", "property": "electric field gradients and quadrupole couplings", "method": {"name": "r²SCAN+rVV10", "program": "our DFT code", "known_error": "In our tests on 74 crystals, 83 quadrupole couplings of various elements lay typically 10% from the measured ones, and within 25% four times in five, though small ones can be far off."}, "notes": ["The gradients are for atoms at rest. Vzz is the tensor's principal value of largest size. A coupling is the size of eQVzz/h, for the isotope's tabulated quadrupole moment Q (Stone, IAEA, INDC(NDS)-0833, 2021). A site's number counts its element's sites in the structure's order.", "Any hyperfine field from the 4f moments of Pm is left out.", "The remaining notes are on the crystal's structure and ground state.", "Pm is calculated as trivalent, with its 4f electrons held in the core, so their moment and levels are left out. Its PAW file is pslibrary's, regenerated with an added f projector that was set by agreement with VASP.", "The gap in r²SCAN+rVV10 is usually too narrow, but the 4f levels that are left out, above all Pr's and Tb's, can really lie inside a wide gap, and make the real one narrower still."], "caution": "Some of these results are doubtful; see the notes after them.", "values": {"sites": {"Cs": {"Vzz_1e21_V_per_m2": 4.05, "asymmetry": 0.2, "Vzz_axis": "along a", "isotope": "133Cs", "quadrupole_coupling_size_MHz": 0.336, "highest_NQR_line_MHz": 0.072}, "Pm": {"Vzz_1e21_V_per_m2": null}, "Cd": {"Vzz_1e21_V_per_m2": -7.26, "asymmetry": 0.06}, "Se1": {"Vzz_1e21_V_per_m2": -10.1, "asymmetry": 0.93}, "Se2": {"Vzz_1e21_V_per_m2": 17.7, "asymmetry": 0.05}}}, "structure": {"cell": {"a": 4.326, "b": 15.783, "c": 11.281}, "sites": [["Cs", "4c", 0, 0.2573, 0.25], ["Pm", "4a", 0, 0, 0], ["Cd", "4c", 0, 0.5416, 0.25], ["Se", "4c", 0, 0.9397, 0.25], ["Se", "8f", 0, 0.3765, 0.5497]], "relaxed_in": "r²SCAN+rVV10", "starting_structure": "a guess, made by putting other elements into another crystal's structure, and relaxing or resizing it with learned potentials"}, "ground_state": {"method": "r²SCAN+rVV10", "program": "our DFT code", "energy_above_hull_meV_per_atom": 0, "magnetic_order_without_4f_moments": "none"}, "notes_on_the_results": {"notes": ["In 10²¹ V/m², Vzz comes out as +6.03 (asymmetry 0.46) at Pm. That isn't given as a value, since the 4f electrons are frozen as a round shell, which leaves out their own gradient.", "Where the asymmetry is near 1, Vzz's sign and axis say little."]}, "run_times": {"this_property": ["Our DFT code, r²SCAN+rVV10 single point with electric field gradients (12 atoms, 120 k-points): 60 s on 4 vCPUs (Intel Xeon)."]}}